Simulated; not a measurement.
{"formula": "TiTa3N4", "space_group": "Pm-3m", "property": "surface energy and work function", "of": {"face": "(1 1 1)", "terminations": ["half a plane of N, with TiTa3 at 1.26 Å beneath it as cut", "half a plane of N, with TiTa3 at 1.26 Å beneath it as cut"]}, "method": {"name": "r²SCAN on a slab", "program": "dft", "known_error": "In our r²SCAN tests, work functions were 0.2 eV too low on average and up to 0.7 (37 faces of 16 crystals), and five elements' mean surface energies within 21% of measurement; compounds' are untested."}, "notes": ["The surface stress is rough: in our test on one face of a metal, it went from 0.8 to 1.9 N/m with the mesh and the thickness.", "The cut leaves half of one plane on each side, and a face that ends in a whole plane can have very different values.", "The cut breaks 27.3 Ta–N (2.18 Å), 18.2 Ta–Ta (3.08 Å), 18.2 Ti–Ta (3.08 Å) and 9.1 Ti–N (2.18 Å) bonds per nm², for the two new faces together.", "The slab's two sides end in the same planes, but their atoms may lie differently, so its energy and stress are their means, and any pair of numbers has one for each.", "The slab is bare and stoichiometric. A learned potential (PET-OMat) chose its cut and starting positions, from which r²SCAN relaxed it, with its middle held. A reconstruction may have been missed, and no other thickness was tried.", "The values leave out spin–orbit coupling."], "caution": "Some of these results are doubtful; see the notes after them.", "values": {"mean_surface_energy_J_per_m2": null, "work_function_eV": [5.09, 5.06], "mean_tensile_surface_stress_averaged_over_directions_N_per_m": 1.9, "outer_atoms_move_out_from_slab_middle_A": [{"N": -0.16}, {"N": -0.23}]}, "structure": {"cell": {"a": 4.361}, "sites": [["Ti", "1a", 0, 0, 0], ["Ta", "3c", 0, 0.5, 0.5], ["N", "1b", 0.5, 0.5, 0.5], ["N", "3d", 0.5, 0, 0]], "relaxed_in": "r²SCAN", "starting_structure": "an ordered model of a disordered alloy, made by putting other elements into a structure from the Materials Project or the Crystallography Open Database and relaxing it with the learned potential PET-OMat", "slab": {"atoms": 40, "thickness_A": 12.6, "surface_cell": {"a": 6.17, "b": 6.17, "gamma": 60.0}}}, "ground_state": {"method": "r²SCAN", "program": "dft", "energy_above_hull_meV_per_atom": 265, "magnetic_order": "none"}, "notes_on_the_results": {"notes": ["Relaxed in a learned potential, the crystal would itself distort in this face's cell. That may have lowered the surface energy by up to 0.22 J/m², so it isn't given as a value. The slab's free planes may have distorted too, so its other values are less sure.", "Another cut of this face gives 2.13 J/m², as the mean of its two sides."]}, "run_times": {"this_property": ["The learned potential PET-OMat, first guess at the structure, which DFT may not use (8 atoms): 8 s on 4 vCPUs (AMD EPYC).", "The learned potential PET-OMat, screening and relaxations of candidate slabs, 4 runs (at most 112 atoms): from 30 s to 53 s (both of those: 1 face) on 16 vCPUs, summing to 2.8 min.", "r²SCAN relaxation in a fixed cell, 7 runs (cell with vacuum): from 46 s (40 atoms, 36 k-points, 11 steps) to 3.4 min (64 atoms, 36 k-points, 11 steps) on 16 vCPUs (AMD EPYC), summing to 14 min.", "r²SCAN single point, 7 runs (cell with vacuum): from 25 s (40 atoms, 81 k-points) to 2.1 min (64 atoms, 81 k-points) on 16 vCPUs (AMD EPYC), summing to 9.2 min.", "r²SCAN single point, 3 runs (8 atoms): from 32 s (2,106 k-points) to 67 s (2,664 k-points) on 4 vCPUs (AMD EPYC), summing to 2.5 min.", "Together these used 7.0 vCPU-hours.", "These runs were for 7 cuts of its faces together."]}}